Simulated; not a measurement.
{"formula": "In7RhGeO8", "space_group": "F-43m", "property": "relaxed structure and formation energy", "method": {"name": "r²SCAN", "program": "dft", "known_error": "On oxides and halides in our tests, it missed measured formation enthalpies by 0.07 eV per atom and volumes by 1% on average. Its competing phases and elements may have used any of our builds. Put on one zero, their energies agreed within 0.13 meV per atom in nine of ten, but about one magnetic run in fifty ended in another state."}, "notes": ["A learned potential took the relaxation's first steps, and DFT finished it. No distortion of lower symmetry was looked for, except any that an order of spins or orbitals brings, so the crystal may be unstable against one.", "The hull is built from a list of measured and predicted phases of these elements, in the same method. Most of those were relaxed by a learned potential and then loosely by DFT, which in a few left the potential's cell as it was.", "In our tests the cohesive energies of 22 transition metals missed by 0.4 eV per atom on average, and a compound carries its elements' errors in proportion.", "A label such as In1 counts that element's sites, in the structure's order.", "Our list of phases has no other structure of this formula, so none was compared.", "The gap of an oxide of Zn, Cd, In or tetravalent Sn in r²SCAN is often half the real one."], "structure": {"cell": {"a": 10.143}, "sites": [["In", "4a", 0, 0, 0], ["In", "24g", 0.4994, 0.25, 0.25], ["Rh", "4c", 0.25, 0.25, 0.25], ["Ge", "4b", 0.5, 0.5, 0.5], ["O", "16e", 0.6012, 0.6012, 0.6012], ["O", "16e", 0.8796, 0.8796, 0.8796]], "relaxed_in": "r²SCAN", "before_relaxation": {"source": "a guess, made by putting other elements into another crystal's structure, and relaxing or resizing it with learned potentials", "space_group": "F-43m", "cell": {"a": 10.152}, "sites": [["In", "4a", 0, 0, 0], ["In", "24g", 0.5002, 0.25, 0.25], ["Rh", "4c", 0.25, 0.25, 0.25], ["Ge", "4b", 0.5, 0.5, 0.5], ["O", "16e", 0.601, 0.601, 0.601], ["O", "16e", 0.8795, 0.8795, 0.8795]]}}, "values": {"formation_energy_eV_per_atom": -1.542, "energy_above_hull_meV_per_atom": 0, "cohesive_energy_eV_per_atom": 4.41, "band_gap_eV": 1.11, "gap_is_direct": false, "least_direct_gap_eV": 1.15, "density_g_per_cm3": 7.05, "volume_Å3_per_atom": 15.35, "magnetic_order": "none", "dimensions_of_bonding": 3, "is_polar": false, "nearest_neighbours_Å": {"Ge–O": 1.78, "In–O": 2.12, "In–Rh": 2.53}, "neighbours": {"In1": "4 O at 2.12 Å [InO₄ tetrahedron]", "In2": "4 O (2 at 2.23 and 2 at 2.37 Å) and 1 Rh at 2.53 Å [InO₄, all to one side, with angles of 76, 113 and 128°]", "Rh": "6 In at 2.53 Å [octahedron]", "Ge": "4 O at 1.78 Å [GeO₄ tetrahedron]", "O1": "1 Ge at 1.78 Å and 3 In at 2.37 Å", "O2": "4 In (1 at 2.12 and 3 at 2.23 Å)"}, "shortest_distances_of_other_pairs_Å": {"In–In": 3.58, "In–Ge": 3.59}, "lowest_mixture_of_other_formulas": [{"formula": "In2O3", "space_group": "Ia-3", "share_of_atoms": 0.784, "formation_energy_eV_per_atom": -1.851, "structure_is_from": "the Materials Project"}, {"formula": "Rh3In3Ge4", "space_group": "Im-3m", "share_of_atoms": 0.131, "formation_energy_eV_per_atom": -0.402, "structure_is_from": "our own calculations"}, {"formula": "RhIn3", "space_group": "P4_2/mnm", "share_of_atoms": 0.078, "formation_energy_eV_per_atom": -0.392, "structure_is_from": "the Materials Project"}, {"formula": "Ge", "share_of_atoms": 0.006}], "energy_above_that_mixture_meV_per_atom": -7}, "notes_on_the_results": {"notes": ["Through its 4 O, In1 shares corners with 12 In (In–O–In 111°). Through its 4 O, In2 shares edges with 4 In, and corners with 2 In (In–O–In 111°) and 2 Ge. Through its 4 O, Ge shares corners with 12 In. That count leaves out Rh.", "The formation energy is relative to tetragonal In, fcc Rh, diamond Ge and O₂ molecules.", "The relaxed crystal is itself among the listed phases, one built by analogy with a form of In₇GeIrO₈.", "No moments survive from a start with parallel spins.", "The band gap is indirect, from L to Γ. The least direct gap lies at Γ."]}, "run_times": {"relaxation_and_ground_state": ["The learned potential PET-MAD, first guess at the structure, which DFT may not use (17 atoms): 14 s on 4 vCPUs (AMD EPYC).", "r²SCAN single point, 2 runs (17 atoms): 14 s (6×6×6 k-mesh) and 15 s (4×4×4 k-mesh, spin-polarised) on 4 vCPUs (AMD EPYC).", "r²SCAN relaxation (17 atoms, 4×4×4 k-mesh, 4 steps): 11 s on 4 vCPUs (AMD EPYC).", "r²SCAN single point with band energies, 2 runs (17 atoms, 4×4×4 k-mesh): 8 s (bands at 5 k-points) and 13 s (bands at 20 k-points) on 4 vCPUs (AMD EPYC).", "Together these used 5.0 vCPU-minutes."]}}